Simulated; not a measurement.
{"formula": "Pr3AlN", "space_group": "Pm-3m", "property": "surface energy and work function", "of": {"face": "(1 1 0)", "termination": "half a plane of Pr, with PrAlN at 1.78 Å beneath it as cut"}, "method": {"name": "r²SCAN+rVV10 on a slab", "program": "our DFT code"}, "notes": ["The cut leaves half of one plane on each side, and a face that ends in a whole plane can have very different values.", "The cut breaks 22.4 Pr–Pr (3.56 Å), 16.8 Pr–Al (3.56 Å) and 5.6 Pr–N (2.51 Å) bonds per nm², for the two new faces together.", "The slab is bare and stoichiometric. A learned potential (PET-OMat) chose its cut and starting positions, from which r²SCAN+rVV10 relaxed it.", "The remaining notes are on the crystal's structure and ground state.", "Pr is calculated as trivalent, with its 4f electrons held in the core, so their moment and levels are left out. Its PAW file is pslibrary's, regenerated with an added f projector that was set by agreement with VASP."], "caution": "Some of these results are doubtful; see the notes after them.", "values": {"surface_energy_J_per_m2": null, "work_function_eV": null}, "structure": {"cell": {"a": 5.028}, "sites": [["Pr", "3c", 0, 0.5, 0.5], ["Al", "1a", 0, 0, 0], ["N", "1b", 0.5, 0.5, 0.5]], "relaxed_in": "r²SCAN+rVV10", "starting_structure": "a calculated one from the Materials Project", "slab": {"atoms": 20, "thickness_A": 14.2, "surface_cell": {"a": 5.03, "b": 7.11, "gamma": 90.0}}}, "ground_state": {"method": "r²SCAN+rVV10", "program": "our DFT code", "energy_above_hull_meV_per_atom": 0, "magnetic_order_without_4f_moments": "none"}, "notes_on_the_results": {"notes": ["More than 3.5 Å below the face, neighbouring atoms move 0.5 Å against each other as the slab relaxes, so it may no longer be a piece of this crystal. So its figures are unreliable, and none is given as a value."], "on_the_method": {"known_error": "None applies, since it gives no value."}}, "run_times": {"this_property": ["The learned potential PET-OMat, first guess at the structure, which DFT may not use (5 atoms): 7 s on 4 vCPUs (AMD EPYC).", "The learned potential PET-OMat, screening and relaxations of candidate slabs, 3 runs (at most 112 atoms): from 33 s (1 face) to 1.7 min (7 faces) on 16 vCPUs (Intel Xeon), summing to 3.2 min.", "Our DFT code, r²SCAN+rVV10 relaxation in a fixed cell, 4 runs (cell with vacuum): from 18 s (15 atoms, 64 k-points, 5 steps) to 95 s (50 atoms, 18 k-points, 8 steps) on 16 vCPUs (AMD EPYC), summing to 3.4 min.", "Our DFT code, r²SCAN+rVV10 single point, 5 runs: from 20 s (15 atoms, 121 k-points, cell with vacuum) to 72 s (50 atoms, 40 k-points, cell with vacuum) on 16 vCPUs, summing to 3.4 min.", "Our DFT code, r²SCAN+rVV10 single point, 3 runs (5 atoms): from 14 s (1,573 k-points) to 33 s (1,672 k-points) on 4 vCPUs (AMD EPYC), summing to 75 s.", "Together these used 2.8 vCPU-hours.", "These runs were for 4 cuts of its faces together."]}}